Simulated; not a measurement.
{"formula": "CsAuTe", "space_group": "Pmma", "property": "large polarons", "method": {"name": "r²SCAN+rVV10, by Fröhlich's model and Feynman's solution of it, from the band masses, the Born charges and the vibrations at Γ, with the response to a field in r²SCAN", "program": "dft", "known_error": "In our tests on six simple semiconductors and halides, the electrons' coupling lay within 20% of the value that follows from measurements in five (listed by Devreese, arXiv:cond-mat/0004497) and was half of it in CuCl (whose measured phonon we took from memory), and holes, edges of d or f bands and compounds of Pb, Bi or Po weren't tested."}, "notes": ["Spin–orbit coupling is left out. Where an edge is made of the levels of Au or Te, other than s levels, it can change that carrier's mass severalfold, and the other values change with the mass.", "Masses are in electron masses, at the polar phonons' energy from each band edge, and α is the Fröhlich coupling. The model leaves out short-range forces, which can trap a carrier whatever its α.", "The remaining notes are on the crystal's structure and ground state.", "The gap in r²SCAN+rVV10 is typically 20 to 30% too narrow, by our tests.", "With spin–orbit coupling a gap in r²SCAN+rVV10 is usually too narrow, so it needn't be nearer the real one than the gap without."], "caution": "Some of these results are doubtful; see the notes after them.", "structure": {"cell": {"a": 6.051, "b": 5.32, "c": 7.247}, "sites": [["Cs", "2e", 0.25, 0, 0.2882], ["Au", "2b", 0, 0.5, 0], ["Te", "2f", 0.25, 0.5, 0.7054]], "relaxed_in": "r²SCAN+rVV10", "starting_structure": "a measured one from the Crystallography Open Database"}, "values": {"electron_frohlich_coupling": null, "electron_polaron_binding_meV": null, "electron_polaron_mass_m_e": null, "hole_frohlich_coupling": null, "hole_polaron_binding_meV": null, "hole_polaron_mass_m_e": null, "mean_longitudinal_polar_phonon_meV": null}, "ground_state": {"method": "r²SCAN+rVV10", "program": "dft", "energy_above_hull_meV_per_atom": 0, "magnetic_order": "none"}, "notes_on_the_results": {"notes": ["A polar vibration is so soft that the coupling depends on small errors in the forces. The lowest polar one lies at 45 cm⁻¹, and its kinetic energy is 52% Cs, 25% Au and 24% Te. Adding (2.5 meV)² to the square of each vibration's energy changes the coupling by more than our limit of 8%.", "ε∞ is 5.55 and ε₀ is 8.24, and 1/ε∞ − 1/ε₀, as a mean over directions, is 0.0606. The longitudinal polar modes that screen most lie between 6 and 21 meV. One mean stands for them only roughly. Of all this, only ε∞ counts as a value.", "Electrons, at Γ: the conductivity mass is 0.37, and α uses ⟨√m⟩² = 0.43. Summed over the polar modes, α is 1.63, and with a mean phonon of 9 meV the length √(ħ/2mω) is 30.6 Å. The polaron is bound by 15.7 meV, and its mass is 0.52. By direction and band, the masses run from about 0.18 to 1.0 or more, so one mass stands for them only roughly. None of these numbers for the electrons counts as a value, since they rest on that soft vibration.", "Holes, at Γ: the conductivity mass is 0.67, and α uses ⟨√m⟩² = 0.68. Summed over the polar modes, α is 1.92, and with a mean phonon of 9 meV the length √(ħ/2mω) is 24.5 Å. The polaron is bound by 18.5 meV, and its mass is 0.98. None of these numbers for the holes counts as a value, since they rest on that soft vibration.", "With so narrow a calculated gap, ε∞ and a light band's mass can be far off, and the polarons' values with them.", "The remaining notes are on the crystal's structure and ground state.", "Learned potentials relaxed some other structures of this formula and put them higher, and DFT didn't calculate them, so one may still be lower."]}, "run_times": {"this_property": ["r²SCAN+rVV10 finite-difference Γ-point phonons with their ground state (6 atoms, 96 k-points): 46 s on 16 vCPUs (AMD EPYC).", "r²SCAN DFPT permittivity and Born charges with their ground state (6 atoms, 96 k-points, further k-points of its own for the field's response): 34 s on 16 vCPUs (AMD EPYC).", "r²SCAN+rVV10 single point with band energies (6 atoms, 48 k-points, bands at 56 k-points): 13 s on 4 vCPUs (AMD EPYC).", "Together these used 22 vCPU-minutes."]}}